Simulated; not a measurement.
{"formula": "Ba2HoCu4O8", "space_group": "Cmmm", "property": "orbital make-up of the electronic states", "method": {"name": "r²SCAN, with Löwdin's projections of the states", "program": "our DFT code", "known_error": "In our tests on 61 crystals, our DFT code and VASP agreed within 0.05 eV on a centre and 1 point on a share nine times in ten, but another choice of orbitals often changes a share by 10 to 60% of itself, and typically moves a centre by 0.1 eV, or by 0.3 for an early metal's d and 0.7 for a metal's p."}, "notes": ["Our DFT code projects the states on free atoms' orbitals, made orthogonal by Löwdin's method, and our own script averages over energy, so counts and shares are approximate.", "A shell's centre is the mean energy of the middle 80% of its filled states, over all its element's atoms, and its marks are the means around their 10% and 90% points. Its count includes its share of the bonds, so a formally empty shell has one too.", "What a shell has below the lowest energy that is counted, as in the 2s bands of N, O and F, is left out, so its count can be short.", "Energies are from the Fermi level, and states are counted down to −12 eV, or −17 for Ba 5p. A shell may have gaps between its marks, so its centre is a mean and needn't be a level. Weight in a distant band can pull a mark far out, and the centre too.", "Densities of states are of both spins, and are converged to about 5%, except beside narrow peaks and in dips. Those at the Fermi level are averaged over about 0.1 eV, so beside a steep edge they take in its tail.", "The rest of the states lies in shells that aren't named, such as most elements' outer s, or in no orbital, as between the atoms. Most metals' empty p shells aren't projected on, so their neighbours' counts and shares take in part of that weight.", "The empty d shell of Ba is projected on for the shares, and not for the counts.", "The d shells of Ba and Ho are wide enough to take in part of the neighbours' states, so their weight in the filled states and at the Fermi level can be too high.", "These states are calculated without spin–orbit coupling, which would split Ba 5p.", "The remaining notes are on the crystal's structure and ground state.", "Ho is calculated as trivalent, with its 4f electrons held in the core, so their moment and levels are left out. Its PAW file is pslibrary's, regenerated with an added f projector that was set by agreement with VASP.", "Without a U, r²SCAN can turn an insulating oxide or halide with moments into a metal.", "r²SCAN can give a metal moments that are too large, or that the real one lacks, and can choose the wrong order."], "structure": {"cell": {"a": 3.849, "b": 27.079, "c": 3.847}, "sites": [["Ba", "4i", 0, 0.1349, 0], ["Ho", "2a", 0, 0, 0], ["Cu", "4j", 0, 0.2872, 0.5], ["Cu", "4j", 0, 0.4397, 0.5], ["O", "4i", 0, 0.4478, 0], ["O", "4j", 0, 0.0519, 0.5], ["O", "4j", 0, 0.2182, 0.5], ["O", "4j", 0, 0.3545, 0.5]], "relaxed_in": "r²SCAN", "starting_structure": "a calculated one from the Materials Project"}, "values": {"filled_shells": {"Ba 5p": {"electrons_per_atom": 5.9, "centre_eV": -11.38, "lower_mark_eV": -11.7, "upper_mark_eV": -10.1}, "Ho 5d": {"electrons_per_atom": 1.2, "centre_eV": -3.84, "lower_mark_eV": -6.1, "upper_mark_eV": -1.7}, "Cu 3d": {"electrons_per_atom": 9.2, "centre_eV": -2.87, "lower_mark_eV": -5.2, "upper_mark_eV": -1.1}, "O 2p": {"electrons_per_atom": 5.1, "centre_eV": -3.2, "lower_mark_eV": -5.9, "upper_mark_eV": -1.0}}, "states_at_the_fermi_level_per_eV_per_atom": 0.15, "mean_states_per_eV_per_atom_in_ranges_from_the_fermi_level": {"−1.5 to 0 eV": 0.76, "−0.3 to 0 eV": 0.2, "0 to 0.3 eV": 0.13, "0 to 1.5 eV": 0.18}, "shares_at_the_fermi_level_percent": {"O 2p": 47, "Cu 3d": 44, "Ba 5d": 1, "the rest": 8}, "states_at_the_fermi_level_per_eV_per_atom_of_its_element": {"Ba 5d": 0.012, "Ho 5d": 0.005, "Cu 3d": 0.25, "O 2p": 0.13}}, "ground_state": {"method": "r²SCAN", "program": "our DFT code", "energy_above_hull_meV_per_atom": 0, "magnetic_order_without_4f_moments": "antiferromagnetic"}, "notes_on_the_results": {"notes": ["Within 1.5 eV of the Fermi level the density of states, per eV and atom and averaged over about 0.1 eV, is highest (1.54) at −1.30 eV. Within 1.5 eV of the Fermi level it is lowest (0.11) at +0.40 eV."]}, "run_times": {"this_property": ["Our DFT code, r²SCAN single point with density of states, 2 runs (30 atoms, 147 k-points, 720-point k-mesh for the density of states, spin-polarised): 2.3 to 2.8 min each on 16 vCPUs (AMD EPYC).", "Of these, the runs added for the analysis of the shells (methods run: r²SCAN) used 37 vCPU-minutes.", "Of these, the runs added for the analysis of the Fermi level (methods run: r²SCAN) used 44 vCPU-minutes.", "A calculation may also rest on runs that weren't added for it."]}}